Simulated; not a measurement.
{"formula": "La2Ru2Al", "space_group": "Cmce", "property": "relaxed structure and formation energy", "method": {"name": "r²SCAN", "program": "dft", "known_error": "On alloys and other crystals with few anions or none in our tests, it missed measured formation enthalpies by 0.05 eV per atom and volumes by 1.5% on average. Its competing phases and elements may have used any of our builds. Put on one zero, their energies agreed within 0.13 meV per atom in nine of ten, but about one magnetic run in fifty ended in another state."}, "notes": ["A learned potential took the relaxation's first steps, and DFT finished it. No distortion of lower symmetry was looked for, except any that an order of spins or orbitals brings, so the crystal may be unstable against one.", "The hull is built from a list of measured and predicted phases of these elements, in the same method. Most of those were relaxed by a learned potential and then loosely by DFT, which in a few left the potential's cell as it was.", "In our tests the cohesive energies of 22 transition metals missed by 0.4 eV per atom on average, and a compound carries its elements' errors in proportion.", "The states at the Fermi level are averaged over about 0.1 eV.", "The formation energy is relative to double hcp La, hcp Ru and fcc Al.", "Our list of phases has no other structure of this formula, so none was compared."], "structure": {"cell": {"a": 6.004, "b": 10.694, "c": 6.901}, "sites": [["La", "8f", 0, 0.1575, 0.427], ["Ru", "8e", 0.25, 0.3971, 0.25], ["Al", "4a", 0, 0, 0]], "relaxed_in": "r²SCAN", "before_relaxation": {"source": "a guess, made by putting other elements into another crystal's structure, and relaxing or resizing it with learned potentials", "space_group": "Cmce", "cell": {"a": 6.092, "b": 10.389, "c": 6.907}, "sites": [["La", "8f", 0, 0.1593, 0.4251], ["Ru", "8e", 0.25, 0.3969, 0.25], ["Al", "4a", 0, 0, 0]]}}, "values": {"formation_energy_eV_per_atom": -0.447, "energy_above_hull_meV_per_atom": 30, "cohesive_energy_eV_per_atom": 5.26, "band_gap_eV": 0.0, "states_at_fermi_level_per_eV_per_atom": 0.58, "unenhanced_sommerfeld_coefficient_mJ_per_K2_per_mol_of_atoms": 1.36, "density_g_per_cm3": 7.6, "volume_Å3_per_atom": 22.16, "magnetic_order": "none", "dimensions_of_bonding": 3, "is_polar": false, "nearest_neighbours_Å": {"Ru–Al": 2.54, "La–Ru": 2.75}, "neighbours": {"La": "6 Ru (2 at 2.75, 2 at 3.21 and 2 at 3.39 Å, the nearest two 66° apart), 4 Al (1 at 3.39, 2 at 3.48 and 1 at 3.70 Å) and 7 La at 3.52 to 3.98 Å", "Ru": "2 Al at 2.54 Å, 6 La (2 at 2.75, 2 at 3.21 and 2 at 3.39 Å) and 2 Ru at 3.00 Å", "Al": "4 Ru at 2.54 Å and 6 La (2 at 3.39 and 4 at 3.48 Å)"}, "lowest_mixture_of_other_formulas": [{"formula": "La2Ru", "space_group": "Pnma", "share_of_atoms": 0.6, "formation_energy_eV_per_atom": -0.319, "structure_is_from": "OQMD"}, {"formula": "RuAl", "space_group": "Pm-3m", "share_of_atoms": 0.4, "formation_energy_eV_per_atom": -0.712, "structure_is_from": "the Materials Project"}], "energy_above_that_mixture_meV_per_atom": 30}, "notes_on_the_results": {"notes": ["The relaxed crystal is itself among the listed phases, one built by analogy with a form of Ce₂Ru₂Al.", "No lower state came from starting with parallel or opposed spins."]}, "run_times": {"relaxation_and_ground_state": ["The learned potential PET-MAD, first guess at the structure, which DFT may not use (10 atoms): 16 s on 4 vCPUs (AMD EPYC).", "r²SCAN single point, 8 runs (10 atoms): from 12 s (144 k-points, light settings) to 62 s (448 k-points) on 4 vCPUs, summing to 3.5 min.", "r²SCAN single point, 3 runs (spin-polarised, light settings): from 11 s (10 atoms, 144 k-points) to 13 s (20 atoms, 72 k-points) on 16 vCPUs (AMD EPYC), summing to 37 s.", "r²SCAN relaxation (10 atoms, 180 k-points, 7 steps): 13 s on 16 vCPUs (AMD EPYC).", "r²SCAN single point with band energies (10 atoms, 240 k-points, bands at 193 k-points): 18 s on 16 vCPUs (AMD EPYC).", "Together these used 33 vCPU-minutes."]}}